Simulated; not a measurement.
{"formula": "IrGe2", "space_group": "Cmce", "property": "orbital make-up of the electronic states", "method": {"name": "r²SCAN, with Löwdin's projections of the states", "program": "our DFT code", "known_error": "In our tests on 61 crystals, our DFT code and VASP agreed within 0.05 eV on a centre and 1 point on a share nine times in ten, but another choice of orbitals often changes a share by 10 to 60% of itself, and typically moves a centre by 0.1 eV, or by 0.3 for an early metal's d and 0.7 for a metal's p."}, "notes": ["Our DFT code projects the states on free atoms' orbitals, made orthogonal by Löwdin's method, and our own script averages over energy, so counts and shares are approximate.", "A shell's centre is the mean energy of the middle 80% of its filled states, over all its element's atoms, and its marks are the means around their 10% and 90% points. Its count includes its share of the bonds, so a formally empty shell has one too.", "Energies are from the Fermi level, and states are counted down to −12 eV, or −17 for Ge 4s and Ge 4p. A shell may have gaps between its marks, so its centre is a mean and needn't be a level. Weight in a distant band can pull a mark far out, and the centre too.", "Densities of states are of both spins, and are converged to about 5%, except beside narrow peaks and in dips. Those at the Fermi level are averaged over about 0.1 eV, so beside a steep edge they take in its tail.", "The rest of the states lies in shells that aren't named, such as most elements' outer s, or in no orbital, as between the atoms. Most metals' empty p shells aren't projected on, so their neighbours' counts and shares take in part of that weight.", "These states are calculated without spin–orbit coupling, which would split Ir 5d."], "values": {"filled_shells": {"Ir 5d": {"electrons_per_atom": 8.0, "centre_eV": -3.31, "lower_mark_eV": -6.3, "upper_mark_eV": -1.2}, "Ge 4s": {"electrons_per_atom": 1.4, "centre_eV": -8.86, "lower_mark_eV": -11.7, "upper_mark_eV": -2.9}, "Ge 4p": {"electrons_per_atom": 2.6, "centre_eV": -4.14, "lower_mark_eV": -9.2, "upper_mark_eV": -0.8}}, "states_at_the_fermi_level_per_eV_per_atom": 0.34, "mean_states_per_eV_per_atom_in_ranges_from_the_fermi_level": {"−1.5 to 0 eV": 0.54, "−0.3 to 0 eV": 0.39, "0 to 0.3 eV": 0.25, "0 to 1.5 eV": 0.24}, "shares_at_the_fermi_level_percent": {"Ir 5d": 40, "Ge 4p": 39, "Ge 4s": 15, "the rest": 6}, "states_at_the_fermi_level_per_eV_per_atom_of_its_element": {"Ir 5d": 0.4, "Ge 4s": 0.077, "Ge 4p": 0.2}}, "structure": {"cell": {"a": 11.533, "b": 5.84, "c": 5.851}, "sites": [["Ir", "8d", 0.1197, 0, 0], ["Ge", "8e", 0.25, 0.2489, 0.25], ["Ge", "8f", 0, 0.15, 0.6496]], "relaxed_in": "r²SCAN", "starting_structure": "a calculated one from the Alexandria database"}, "ground_state": {"method": "r²SCAN", "program": "our DFT code", "energy_above_hull_meV_per_atom": 42, "magnetic_order": "none"}, "notes_on_the_results": {"notes": ["Within 1.5 eV of the Fermi level the density of states, per eV and atom and averaged over about 0.1 eV, is highest (0.76) at −1.40 eV. Within 1.5 eV of the Fermi level it is lowest (0.19) at +0.40 eV."]}, "run_times": {"this_property": ["Our DFT code, r²SCAN single point with density of states (12 atoms, 294 k-points, 1,859-point k-mesh for the density of states): 36 s on 16 vCPUs (AMD EPYC)."]}}